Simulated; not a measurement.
{"formula": "SrNiCr2O8", "space_group": "R-3", "property": "band gap and magnetic moments under pressure", "method": {"name": "r²SCAN+U (U = 2.4 eV on Ni and 1 eV on Cr), from cells of slightly less and more volume with the shape and atoms relaxed, at 0 K", "program": "dft", "known_error": "In our tests of r²SCAN on nine mostly stiff crystals without moments, the gap's dE/d ln V was on average 1.0 eV from the measured one and its dE/dP 7 meV per GPa, though a soft crystal's error per GPa can be many times that, and those tests say nothing of a magnet's slopes."}, "notes": ["The remaining notes are on the crystal's structure and ground state.", "In our tests on oxides of divalent Mn or Ni, the gap in r²SCAN with a U was mostly too narrow, by up to 1.8 eV.", "r²SCAN+U can choose the wrong magnetic order, or give one to a crystal that really has none."], "caution": "The crystal's structure or ground state is in some doubt; see the notes after the results.", "values": {"gap_slope_with_pressure_meV_per_GPa": -20.3, "gap_slope_with_log_volume_eV": 1.24, "least_direct_gap_slope_with_log_volume_eV": 1.03, "log_moment_slope_with_log_volume": -0.01, "hydrostatic_bulk_modulus_GPa": 61.1}, "structure": {"cell": {"a": 4.917, "c": 21.141}, "sites": [["Sr", "3a", 0, 0, 0], ["Ni", "3b", 0, 0, 0.5], ["Cr", "6c", 0, 0, 0.2458], ["O", "6c", 0, 0, 0.3233], ["O", "18f", 0.0095, 0.3504, 0.8903]], "relaxed_in": "r²SCAN+U (U = 2.4 eV on Ni and 1 eV on Cr)", "starting_structure": "a calculated one from the Alexandria database"}, "ground_state": {"method": "r²SCAN+U", "program": "dft", "energy_above_hull_meV_per_atom": 57, "band_gap_eV": 2.58, "magnetic_order": "ferromagnetic", "kind_of_order_is_decided_in_this_method": false}, "notes_on_the_results": {"notes": ["With 2% less and more volume (steps of 0.02 in ln V), and the shape and atoms relaxed, in the same magnetic order, the pressure changes by +1.30 and −1.14 GPa, which is a bulk modulus of 61.1 GPa. Each 1% of volume changes a by 0.23% and c by 0.53%.", "The r²SCAN+U gap changes by −26 meV when squeezed and by +24 meV when stretched, so dE/d ln V is 1.24 eV and dE/dP is −20.3 meV per GPa.", "The least direct gap changes by −22 meV when squeezed and by +20 meV when stretched, so its dE/d ln V is 1.03 eV and its dE/dP is −16.9 meV per GPa.", "The integral of the spin density's size, which is 0.17 μB per atom, changes by +0.03% when squeezed and by −0.02% when stretched, so d ln m/d ln V is −0.01. The net moment doesn't change.", "The remaining notes are on the crystal's structure and ground state.", "The magnetic order is undecided, since the lowest states are too close to rank with confidence."]}, "run_times": {"this_property": ["r²SCAN+U relaxation in a fixed cell, 5 runs (12 atoms, 256 k-points, spin-polarised): from 9 s (4 steps) to 22 s (5 steps) on 16 vCPUs (AMD EPYC), summing to 74 s.", "r²SCAN+U single point with band energies, 3 runs (12 atoms, 256 k-points, bands at 53 k-points, spin-polarised): 5 to 12 s each on 16 vCPUs (AMD EPYC), summing to 25 s.", "Together these used 26 vCPU-minutes."]}}